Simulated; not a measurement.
{"formula": "MgAl6O10", "space_group": "Cm", "property": "Raman spectrum", "method": {"name": "harmonic modes at Γ, from force constants, Born charges and Raman tensors by perturbation theory in r²SCAN, with Placzek's formula for a powder's areas at 532 nm and 300 K, off resonance", "program": "The DFT code for the Raman tensors for the vibrations, the Born charges and the permittivity for the crystal's structure, with our own scripts for the modes, their symmetries and their areas", "known_error": "In our tests on 40 insulators, half of 110 measured Raman lines were met within 1.4%, and nine in ten within 7%; the line of largest area was the one that is measured strongest in 8 of 10 crystals (whose spectra we took from memory), and no efficiency was set against a measured one."}, "notes": ["Strongest means of largest area. Widths aren't calculated, and a narrow line may stand taller.", "Only a few kinds of bond are examined in naming a mode's motion, so it may also stretch others.", "Polar modes are given at their transverse frequencies, with only the Raman area that is scattered within about 15 cm⁻¹ of those. Their longitudinal and oblique waves scatter at other frequencies, and are left out of the lines, the total and the shares.", "Stability away from Γ wasn't calculated.", "The remaining notes are on the crystal's structure and ground state.", "The gap in r²SCAN is typically 20 to 30% too narrow, by our tests."], "caution": "Some of these results are doubtful; see the notes after them.", "values": {"lines_allowed_by_symmetry": 201, "strongest_line_cm-1": 363, "strongest_line_percent_of_area": 6, "strongest_line_efficiency_1e-9_per_cm_per_sr": 1.5, "total_efficiency_1e-9_per_cm_per_sr": 27, "lines": [{"frequency_cm-1": 70, "symmetry": "A′", "area_percent_of_strongest": 12, "kinetic_energy_and_motion": "Al 47%, O 46%"}, {"frequency_cm-1": 71, "symmetry": "A″", "area_percent_of_strongest": 7, "kinetic_energy_and_motion": "Al 46%, O 46%"}, {"frequency_cm-1": 73, "symmetry": "A′", "area_percent_of_strongest": 7, "kinetic_energy_and_motion": "Al 48%, O 46%"}, {"frequency_cm-1": 75, "symmetry": "A″", "area_percent_of_strongest": 3, "kinetic_energy_and_motion": "Al 48%, O 46%"}, {"frequency_cm-1": 124, "symmetry": "A′", "area_percent_of_strongest": 4, "kinetic_energy_and_motion": "Al 48%, O 46%"}, {"frequency_cm-1": 126, "symmetry": "A″", "area_percent_of_strongest": 2, "kinetic_energy_and_motion": "Al 47%, O 46%"}, {"frequency_cm-1": 145, "symmetry": "A″", "area_percent_of_strongest": "<1", "kinetic_energy_and_motion": "Al 52%, O 43%"}, {"frequency_cm-1": 147, "symmetry": "A′", "area_percent_of_strongest": 20, "kinetic_energy_and_motion": "O 47%, Al 46%"}, {"frequency_cm-1": 148, "symmetry": "A′", "area_percent_of_strongest": 2, "kinetic_energy_and_motion": "Al 49%, O 46%"}, {"frequency_cm-1": 152, "symmetry": "A′", "area_percent_of_strongest": 14, "kinetic_energy_and_motion": "Al 48%, O 47%"}, {"frequency_cm-1": 199, "symmetry": "A″", "area_percent_of_strongest": 18, "kinetic_energy_and_motion": "Al 62%, O 36%"}, {"frequency_cm-1": 203, "symmetry": "A′", "area_percent_of_strongest": 37, "kinetic_energy_and_motion": "Al 59%, O 35%"}, {"frequency_cm-1": 229, "symmetry": "A′", "area_percent_of_strongest": "<1", "kinetic_energy_and_motion": "Al 45%, O 32%, Mg 23%"}, {"frequency_cm-1": 229, "symmetry": "A″", "area_percent_of_strongest": 1, "kinetic_energy_and_motion": "Al 37%, O 36%, Mg 27%"}, {"frequency_cm-1": 237, "symmetry": "A″", "area_percent_of_strongest": "<1", "kinetic_energy_and_motion": "Al 64%, O 34%"}, {"frequency_cm-1": 240, "symmetry": "A″", "area_percent_of_strongest": "<1", "kinetic_energy_and_motion": "Al 66%, O 33%"}, {"frequency_cm-1": 241, "symmetry": "A′", "area_percent_of_strongest": 2, "kinetic_energy_and_motion": "Al 65%, O 27%"}, {"frequency_cm-1": 251, "symmetry": "A″", "area_percent_of_strongest": 2, "kinetic_energy_and_motion": "Al 72%, O 27%"}, {"frequency_cm-1": 251, "symmetry": "A′", "area_percent_of_strongest": 22, "kinetic_energy_and_motion": "Al 42%, O 40%, Mg 18%"}, {"frequency_cm-1": 253, "symmetry": "A″", "area_percent_of_strongest": "<1", "kinetic_energy_and_motion": "Al 63%, O 29%"}, {"frequency_cm-1": 257, "symmetry": "A″", "area_percent_of_strongest": "<1", "kinetic_energy_and_motion": "Al 74%, O 24%"}, {"frequency_cm-1": 258, "symmetry": "A′", "area_percent_of_strongest": 6, "kinetic_energy_and_motion": "Al 55%, O 31%"}, {"frequency_cm-1": 263, "symmetry": "A″", "area_percent_of_strongest": "<1", "kinetic_energy_and_motion": "Al 74%, O 26%"}, {"frequency_cm-1": 269, "symmetry": "A″", "area_percent_of_strongest": "<1", "kinetic_energy_and_motion": "Al 66%, O 28%"}, {"frequency_cm-1": 274, "symmetry": "A″", "area_percent_of_strongest": 3, "kinetic_energy_and_motion": "Al 54%, O 46%"}, {"frequency_cm-1": 275, "symmetry": "A′", "area_percent_of_strongest": 4, "kinetic_energy_and_motion": "O 48%, Al 41%"}, {"frequency_cm-1": 277, "symmetry": "A′", "area_percent_of_strongest": 2, "kinetic_energy_and_motion": "Al 59%, O 38%"}, {"frequency_cm-1": 280, "symmetry": "A″", "area_percent_of_strongest": 4, "kinetic_energy_and_motion": "Al 64%, O 34%"}, {"frequency_cm-1": 282, "symmetry": "A′", "area_percent_of_strongest": 6, "kinetic_energy_and_motion": "Al 61%, O 33%"}, {"frequency_cm-1": 288, "symmetry": "A′", "area_percent_of_strongest": 4, "kinetic_energy_and_motion": "O 45%, Al 42%"}, {"frequency_cm-1": 292, "symmetry": "A″", "area_percent_of_strongest": 9, "kinetic_energy_and_motion": "O 70%, Al 23%"}, {"frequency_cm-1": 294, "symmetry": "A′", "area_percent_of_strongest": 4, "kinetic_energy_and_motion": "Mg 51%, O 25%, Al 24%"}, {"frequency_cm-1": 298, "symmetry": "A″", "area_percent_of_strongest": 2, "kinetic_energy_and_motion": "Al 52%, O 37%"}, {"frequency_cm-1": 303, "symmetry": "A′", "area_percent_of_strongest": 2, "kinetic_energy_and_motion": "Mg 39%, O 32%, Al 29%"}, {"frequency_cm-1": 304, "symmetry": "A″", "area_percent_of_strongest": 20, "kinetic_energy_and_motion": "O 48%, Al 27%, Mg 24%"}, {"frequency_cm-1": 306, "symmetry": "A′", "area_percent_of_strongest": 5, "kinetic_energy_and_motion": "Al 47%, O 32%, Mg 21%"}, {"frequency_cm-1": 306, "symmetry": "A′", "area_percent_of_strongest": 4, "kinetic_energy_and_motion": "Al 49%, O 28%, Mg 23%"}, {"frequency_cm-1": 307, "symmetry": "A″", "area_percent_of_strongest": 9, "kinetic_energy_and_motion": "Al 53%, O 35%"}, {"frequency_cm-1": 310, "symmetry": "A′", "area_percent_of_strongest": 13, "kinetic_energy_and_motion": "Al 41%, O 35%, Mg 24%"}, {"frequency_cm-1": 311, "symmetry": "A′", "area_percent_of_strongest": 3, "kinetic_energy_and_motion": "Al 48%, O 27%, Mg 26%"}, {"frequency_cm-1": 312, "symmetry": "A″", "area_percent_of_strongest": "<1", "kinetic_energy_and_motion": "Al 49%, Mg 27%, O 24%"}, {"frequency_cm-1": 316, "symmetry": "A″", "area_percent_of_strongest": 3, "kinetic_energy_and_motion": "O 43%, Al 38%, Mg 19%"}, {"frequency_cm-1": 319, "symmetry": "A′", "area_percent_of_strongest": 5, "kinetic_energy_and_motion": "O 36%, Al 35%, Mg 29%"}, {"frequency_cm-1": 320, "symmetry": "A″", "area_percent_of_strongest": 2, "kinetic_energy_and_motion": "O 42%, Al 37%, Mg 22%"}, {"frequency_cm-1": 320, "symmetry": "A′", "area_percent_of_strongest": 6, "kinetic_energy_and_motion": "Al 45%, O 32%, Mg 23%"}, {"frequency_cm-1": 324, "symmetry": "A′", "area_percent_of_strongest": 3, "kinetic_energy_and_motion": "Al 47%, O 46%"}, {"frequency_cm-1": 325, "symmetry": "A″", "area_percent_of_strongest": 2, "kinetic_energy_and_motion": "O 43%, Al 41%, Mg 16%"}, {"frequency_cm-1": 328, "symmetry": "A′", "area_percent_of_strongest": 22, "kinetic_energy_and_motion": "O 39%, Al 38%, Mg 23%"}, {"frequency_cm-1": 329, "symmetry": "A″", "area_percent_of_strongest": 15, "kinetic_energy_and_motion": "Al 65%, O 32%"}, {"frequency_cm-1": 330, "symmetry": "A′", "area_percent_of_strongest": 8, "kinetic_energy_and_motion": "Al 37%, Mg 32%, O 31%"}, {"frequency_cm-1": 335, "symmetry": "A′", "area_percent_of_strongest": 11, "kinetic_energy_and_motion": "O 59%, Al 39%"}, {"frequency_cm-1": 337, "symmetry": "A″", "area_percent_of_strongest": "<1", "kinetic_energy_and_motion": "O 98%"}, {"frequency_cm-1": 337, "symmetry": "A′", "area_percent_of_strongest": 2, "kinetic_energy_and_motion": "O 44%, Al 42%"}, {"frequency_cm-1": 338, "symmetry": "A″", "area_percent_of_strongest": 1, "kinetic_energy_and_motion": "O 53%, Al 34%"}, {"frequency_cm-1": 342, "symmetry": "A″", "area_percent_of_strongest": 1, "kinetic_energy_and_motion": "O 84%"}, {"frequency_cm-1": 344, "symmetry": "A′", "area_percent_of_strongest": 24, "kinetic_energy_and_motion": "O 57%, Al 35%"}, {"frequency_cm-1": 351, "symmetry": "A′", "area_percent_of_strongest": 2, "kinetic_energy_and_motion": "O 59%, Al 28%"}, {"frequency_cm-1": 355, "symmetry": "A′", "area_percent_of_strongest": 2, "kinetic_energy_and_motion": "Al 49%, O 44%"}, {"frequency_cm-1": 357, "symmetry": "A″", "area_percent_of_strongest": 2, "kinetic_energy_and_motion": "O 91%"}, {"frequency_cm-1": 359, "symmetry": "A″", "area_percent_of_strongest": 4, "kinetic_energy_and_motion": "O 71%, Al 26%"}, {"frequency_cm-1": 361, "symmetry": "A′", "area_percent_of_strongest": 8, "kinetic_energy_and_motion": "Mg 35%, Al 33%, O 32%"}, {"frequency_cm-1": 363, "symmetry": "A′", "area_percent_of_strongest": 100, "kinetic_energy_and_motion": "Al 59%, O 32%"}, {"frequency_cm-1": 364, "symmetry": "A″", "area_percent_of_strongest": 5, "kinetic_energy_and_motion": "O 80%, Al 19%"}, {"frequency_cm-1": 367, "symmetry": "A′", "area_percent_of_strongest": 10, "kinetic_energy_and_motion": "O 62%, Al 37%"}, {"frequency_cm-1": 371, "symmetry": "A″", "area_percent_of_strongest": 9, "kinetic_energy_and_motion": "Al 51%, O 49%"}, {"frequency_cm-1": 374, "symmetry": "A″", "area_percent_of_strongest": 17, "kinetic_energy_and_motion": "O 82%, Al 17%"}, {"frequency_cm-1": 379, "symmetry": "A′", "area_percent_of_strongest": 7, "kinetic_energy_and_motion": "O 56%, Al 42%"}, {"frequency_cm-1": 381, "symmetry": "A″", "area_percent_of_strongest": 21, "kinetic_energy_and_motion": "O 65%, Al 34%"}, {"frequency_cm-1": 385, "symmetry": "A′", "area_percent_of_strongest": 12, "kinetic_energy_and_motion": "O 54%, Al 40%"}, {"frequency_cm-1": 386, "symmetry": "A″", "area_percent_of_strongest": 4, "kinetic_energy_and_motion": "O 63%, Al 32%"}, {"frequency_cm-1": 388, "symmetry": "A′", "area_percent_of_strongest": 15, "kinetic_energy_and_motion": "Al 61%, O 34%"}, {"frequency_cm-1": 391, "symmetry": "A″", "area_percent_of_strongest": 29, "kinetic_energy_and_motion": "O 74%, Al 24%"}, {"frequency_cm-1": 391, "symmetry": "A′", "area_percent_of_strongest": 7, "kinetic_energy_and_motion": "O 63%, Al 34%"}, {"frequency_cm-1": 397, "symmetry": "A″", "area_percent_of_strongest": "<1", "kinetic_energy_and_motion": "O 85%"}, {"frequency_cm-1": 398, "symmetry": "A′", "area_percent_of_strongest": 46, "kinetic_energy_and_motion": "O 71%, Al 29%"}, {"frequency_cm-1": 401, "symmetry": "A′", "area_percent_of_strongest": 71, "kinetic_energy_and_motion": "O 68%, Al 30%"}, {"frequency_cm-1": 411, "symmetry": "A″", "area_percent_of_strongest": 33, "kinetic_energy_and_motion": "O 75%, Al 24%"}, {"frequency_cm-1": 412, "symmetry": "A′", "area_percent_of_strongest": 58, "kinetic_energy_and_motion": "O 71%, Al 28%"}, {"frequency_cm-1": 414, "symmetry": "A′", "area_percent_of_strongest": 14, "kinetic_energy_and_motion": "O 60%, Al 38%"}, {"frequency_cm-1": 415, "symmetry": "A″", "area_percent_of_strongest": 36, "kinetic_energy_and_motion": "O 61%, Al 35%"}, {"frequency_cm-1": 420, "symmetry": "A′", "area_percent_of_strongest": 15, "kinetic_energy_and_motion": "Al 49%, O 47%"}, {"frequency_cm-1": 420, "symmetry": "A″", "area_percent_of_strongest": 18, "kinetic_energy_and_motion": "O 56%, Al 42%"}, {"frequency_cm-1": 423, "symmetry": "A′", "area_percent_of_strongest": 10, "kinetic_energy_and_motion": "O 50%, Al 46%"}, {"frequency_cm-1": 424, "symmetry": "A″", "area_percent_of_strongest": 5, "kinetic_energy_and_motion": "O 76%, Al 22%"}, {"frequency_cm-1": 427, "symmetry": "A′", "area_percent_of_strongest": 14, "kinetic_energy_and_motion": "Al 49%, O 49%"}, {"frequency_cm-1": 434, "symmetry": "A″", "area_percent_of_strongest": 3, "kinetic_energy_and_motion": "O 66%, Al 32%"}, {"frequency_cm-1": 436, "symmetry": "A′", "area_percent_of_strongest": 4, "kinetic_energy_and_motion": "O 55%, Al 41%"}, {"frequency_cm-1": 440, "symmetry": "A′", "area_percent_of_strongest": 4, "kinetic_energy_and_motion": "O 60%, Al 35%"}, {"frequency_cm-1": 445, "symmetry": "A′", "area_percent_of_strongest": 2, "kinetic_energy_and_motion": "O 70%, Al 28%"}, {"frequency_cm-1": 446, "symmetry": "A″", "area_percent_of_strongest": "<1", "kinetic_energy_and_motion": "O 63%, Al 34%"}, {"frequency_cm-1": 456, "symmetry": "A′", "area_percent_of_strongest": 18, "kinetic_energy_and_motion": "O 71%, Al 26%"}, {"frequency_cm-1": 460, "symmetry": "A″", "area_percent_of_strongest": 4, "kinetic_energy_and_motion": "O 57%, Al 32%"}, {"frequency_cm-1": 460, "symmetry": "A′", "area_percent_of_strongest": 13, "kinetic_energy_and_motion": "O 66%, Al 26%"}, {"frequency_cm-1": 468, "symmetry": "A″", "area_percent_of_strongest": 9, "kinetic_energy_and_motion": "O 85%; stretches Al–O"}, {"frequency_cm-1": 477, "symmetry": "A″", "area_percent_of_strongest": 2, "kinetic_energy_and_motion": "O 69%, Al 28%; stretches Al–O"}, {"frequency_cm-1": 479, "symmetry": "A′", "area_percent_of_strongest": 2, "kinetic_energy_and_motion": "O 71%, Al 27%; stretches Al–O"}, {"frequency_cm-1": 483, "symmetry": "A′", "area_percent_of_strongest": 3, "kinetic_energy_and_motion": "O 67%, Al 31%; stretches Al–O"}, {"frequency_cm-1": 484, "symmetry": "A″", "area_percent_of_strongest": "<1", "kinetic_energy_and_motion": "O 77%, Al 22%; stretches Al–O"}, {"frequency_cm-1": 486, "symmetry": "A″", "area_percent_of_strongest": 2, "kinetic_energy_and_motion": "O 70%, Al 26%; stretches Al–O"}, {"frequency_cm-1": 488, "symmetry": "A′", "area_percent_of_strongest": 21, "kinetic_energy_and_motion": "O 58%, Al 38%"}, {"frequency_cm-1": 490, "symmetry": "A′", "area_percent_of_strongest": 4, "kinetic_energy_and_motion": "O 68%, Al 26%; stretches Al–O"}, {"frequency_cm-1": 490, "symmetry": "A″", "area_percent_of_strongest": 9, "kinetic_energy_and_motion": "O 66%, Al 33%; stretches Al–O"}, {"frequency_cm-1": 497, "symmetry": "A′", "area_percent_of_strongest": 16, "kinetic_energy_and_motion": "O 56%, Al 39%"}, {"frequency_cm-1": 499, "symmetry": "A″", "area_percent_of_strongest": 3, "kinetic_energy_and_motion": "O 75%, Al 25%; stretches Al–O"}, {"frequency_cm-1": 500, "symmetry": "A″", "area_percent_of_strongest": 13, "kinetic_energy_and_motion": "O 61%, Al 37%; stretches Al–O"}, {"frequency_cm-1": 505, "symmetry": "A′", "area_percent_of_strongest": 12, "kinetic_energy_and_motion": "O 54%, Al 43%; stretches Al–O"}, {"frequency_cm-1": 507, "symmetry": "A′", "area_percent_of_strongest": 12, "kinetic_energy_and_motion": "O 56%, Al 41%; stretches Al–O"}, {"frequency_cm-1": 507, "symmetry": "A″", "area_percent_of_strongest": 5, "kinetic_energy_and_motion": "O 55%, Al 42%; stretches Al–O"}, {"frequency_cm-1": 509, "symmetry": "A′", "area_percent_of_strongest": 7, "kinetic_energy_and_motion": "O 55%, Al 42%; stretches Al–O"}, {"frequency_cm-1": 510, "symmetry": "A″", "area_percent_of_strongest": 4, "kinetic_energy_and_motion": "O 55%, Al 41%; stretches Al–O"}, {"frequency_cm-1": 515, "symmetry": "A′", "area_percent_of_strongest": 7, "kinetic_energy_and_motion": "O 61%, Al 36%; stretches Al–O"}, {"frequency_cm-1": 517, "symmetry": "A″", "area_percent_of_strongest": 2, "kinetic_energy_and_motion": "O 68%, Al 30%; stretches Al–O"}, {"frequency_cm-1": 518, "symmetry": "A″", "area_percent_of_strongest": 1, "kinetic_energy_and_motion": "O 66%, Al 31%; stretches Al–O"}, {"frequency_cm-1": 519, "symmetry": "A′", "area_percent_of_strongest": "<1", "kinetic_energy_and_motion": "O 63%, Al 32%; stretches Al–O"}, {"frequency_cm-1": 522, "symmetry": "A″", "area_percent_of_strongest": 3, "kinetic_energy_and_motion": "O 65%, Al 35%; stretches Al–O"}, {"frequency_cm-1": 522, "symmetry": "A′", "area_percent_of_strongest": 3, "kinetic_energy_and_motion": "O 67%, Al 31%"}, {"frequency_cm-1": 535, "symmetry": "A″", "area_percent_of_strongest": 2, "kinetic_energy_and_motion": "O 51%, Al 44%"}, {"frequency_cm-1": 535, "symmetry": "A′", "area_percent_of_strongest": 4, "kinetic_energy_and_motion": "O 72%, Al 22%"}, {"frequency_cm-1": 540, "symmetry": "A′", "area_percent_of_strongest": 2, "kinetic_energy_and_motion": "O 56%, Al 41%"}, {"frequency_cm-1": 542, "symmetry": "A″", "area_percent_of_strongest": 8, "kinetic_energy_and_motion": "O 58%, Al 41%; stretches Al–O"}, {"frequency_cm-1": 545, "symmetry": "A′", "area_percent_of_strongest": 2, "kinetic_energy_and_motion": "O 56%, Al 41%"}, {"frequency_cm-1": 551, "symmetry": "A′", "area_percent_of_strongest": 4, "kinetic_energy_and_motion": "O 51%, Al 39%"}, {"frequency_cm-1": 552, "symmetry": "A′", "area_percent_of_strongest": 7, "kinetic_energy_and_motion": "O 75%, Al 23%"}, {"frequency_cm-1": 554, "symmetry": "A″", "area_percent_of_strongest": 2, "kinetic_energy_and_motion": "O 58%, Al 32%"}, {"frequency_cm-1": 560, "symmetry": "A′", "area_percent_of_strongest": 9, "kinetic_energy_and_motion": "O 57%, Al 40%; stretches Al–O"}, {"frequency_cm-1": 565, "symmetry": "A″", "area_percent_of_strongest": 4, "kinetic_energy_and_motion": "O 53%, Al 41%; stretches Al–O"}, {"frequency_cm-1": 566, "symmetry": "A′", "area_percent_of_strongest": 21, "kinetic_energy_and_motion": "O 67%, Al 25%"}, {"frequency_cm-1": 569, "symmetry": "A′", "area_percent_of_strongest": 5, "kinetic_energy_and_motion": "O 55%, Al 41%; stretches Al–O"}, {"frequency_cm-1": 570, "symmetry": "A″", "area_percent_of_strongest": 13, "kinetic_energy_and_motion": "O 71%, Al 28%; stretches Al–O"}, {"frequency_cm-1": 576, "symmetry": "A′", "area_percent_of_strongest": 6, "kinetic_energy_and_motion": "O 70%, Al 29%"}, {"frequency_cm-1": 577, "symmetry": "A″", "area_percent_of_strongest": "<1", "kinetic_energy_and_motion": "O 71%, Al 15%"}, {"frequency_cm-1": 579, "symmetry": "A′", "area_percent_of_strongest": 2, "kinetic_energy_and_motion": "O 68%, Al 18%"}, {"frequency_cm-1": 583, "symmetry": "A″", "area_percent_of_strongest": 2, "kinetic_energy_and_motion": "O 67%, Al 30%; stretches Al–O"}, {"frequency_cm-1": 586, "symmetry": "A″", "area_percent_of_strongest": 3, "kinetic_energy_and_motion": "O 80%, Al 20%"}, {"frequency_cm-1": 589, "symmetry": "A′", "area_percent_of_strongest": 2, "kinetic_energy_and_motion": "O 60%, Al 34%"}, {"frequency_cm-1": 590, "symmetry": "A′", "area_percent_of_strongest": 3, "kinetic_energy_and_motion": "O 62%, Al 33%"}, {"frequency_cm-1": 590, "symmetry": "A″", "area_percent_of_strongest": 1, "kinetic_energy_and_motion": "O 69%, Al 29%; stretches Al–O"}, {"frequency_cm-1": 593, "symmetry": "A″", "area_percent_of_strongest": 5, "kinetic_energy_and_motion": "O 79%, Al 20%"}, {"frequency_cm-1": 597, "symmetry": "A′", "area_percent_of_strongest": 2, "kinetic_energy_and_motion": "O 62%, Al 26%"}, {"frequency_cm-1": 597, "symmetry": "A″", "area_percent_of_strongest": 2, "kinetic_energy_and_motion": "O 67%, Al 32%; stretches Al–O"}, {"frequency_cm-1": 599, "symmetry": "A″", "area_percent_of_strongest": 2, "kinetic_energy_and_motion": "O 57%, Al 29%"}, {"frequency_cm-1": 600, "symmetry": "A′", "area_percent_of_strongest": 4, "kinetic_energy_and_motion": "Al 52%, O 45%; stretches Al–O"}, {"frequency_cm-1": 605, "symmetry": "A′", "area_percent_of_strongest": 11, "kinetic_energy_and_motion": "O 49%, Al 43%"}, {"frequency_cm-1": 609, "symmetry": "A′", "area_percent_of_strongest": 4, "kinetic_energy_and_motion": "O 60%, Al 39%; stretches Al–O"}, {"frequency_cm-1": 614, "symmetry": "A′", "area_percent_of_strongest": 2, "kinetic_energy_and_motion": "O 72%, Al 25%"}, {"frequency_cm-1": 617, "symmetry": "A′", "area_percent_of_strongest": 8, "kinetic_energy_and_motion": "O 51%, Al 45%"}, {"frequency_cm-1": 617, "symmetry": "A″", "area_percent_of_strongest": 3, "kinetic_energy_and_motion": "O 79%, Al 19%"}, {"frequency_cm-1": 621, "symmetry": "A′", "area_percent_of_strongest": 4, "kinetic_energy_and_motion": "O 52%, Al 43%; stretches Al–O"}, {"frequency_cm-1": 623, "symmetry": "A″", "area_percent_of_strongest": "<1", "kinetic_energy_and_motion": "O 84%; stretches Al–O"}, {"frequency_cm-1": 623, "symmetry": "A′", "area_percent_of_strongest": 3, "kinetic_energy_and_motion": "O 63%, Al 36%; stretches Al–O"}, {"frequency_cm-1": 628, "symmetry": "A′", "area_percent_of_strongest": 5, "kinetic_energy_and_motion": "O 72%, Al 26%; stretches Al–O"}, {"frequency_cm-1": 630, "symmetry": "A″", "area_percent_of_strongest": 3, "kinetic_energy_and_motion": "Al 60%, O 39%; stretches Al–O"}, {"frequency_cm-1": 636, "symmetry": "A′", "area_percent_of_strongest": 5, "kinetic_energy_and_motion": "Al 54%, O 44%; stretches Al–O"}, {"frequency_cm-1": 637, "symmetry": "A′", "area_percent_of_strongest": 4, "kinetic_energy_and_motion": "Al 52%, O 47%; stretches Al–O"}, {"frequency_cm-1": 642, "symmetry": "A′", "area_percent_of_strongest": 4, "kinetic_energy_and_motion": "O 65%, Al 33%"}, {"frequency_cm-1": 642, "symmetry": "A″", "area_percent_of_strongest": 3, "kinetic_energy_and_motion": "O 71%, Al 24%"}, {"frequency_cm-1": 643, "symmetry": "A′", "area_percent_of_strongest": 4, "kinetic_energy_and_motion": "O 67%, Al 30%; stretches Al–O"}, {"frequency_cm-1": 646, "symmetry": "A′", "area_percent_of_strongest": 4, "kinetic_energy_and_motion": "O 71%, Al 27%; stretches Al–O"}, {"frequency_cm-1": 646, "symmetry": "A″", "area_percent_of_strongest": 3, "kinetic_energy_and_motion": "O 68%, Al 31%; stretches Al–O"}, {"frequency_cm-1": 649, "symmetry": "A′", "area_percent_of_strongest": 15, "kinetic_energy_and_motion": "O 64%, Al 36%; stretches Al–O"}, {"frequency_cm-1": 653, "symmetry": "A′", "area_percent_of_strongest": 4, "kinetic_energy_and_motion": "Al 57%, O 42%; stretches Al–O"}, {"frequency_cm-1": 660, "symmetry": "A″", "area_percent_of_strongest": 9, "kinetic_energy_and_motion": "O 76%, Al 23%; stretches Al–O"}, {"frequency_cm-1": 664, "symmetry": "A′", "area_percent_of_strongest": 26, "kinetic_energy_and_motion": "O 50%, Al 49%; stretches Al–O"}, {"frequency_cm-1": 667, "symmetry": "A′", "area_percent_of_strongest": 13, "kinetic_energy_and_motion": "O 77%, Al 20%; stretches Al–O"}, {"frequency_cm-1": 668, "symmetry": "A′", "area_percent_of_strongest": 4, "kinetic_energy_and_motion": "Al 72%, O 27%; stretches Al–O"}, {"frequency_cm-1": 677, "symmetry": "A′", "area_percent_of_strongest": 13, "kinetic_energy_and_motion": "O 65%, Al 34%; stretches Al–O"}, {"frequency_cm-1": 677, "symmetry": "A′", "area_percent_of_strongest": 8, "kinetic_energy_and_motion": "O 74%, Al 24%; stretches Al–O"}, {"frequency_cm-1": 680, "symmetry": "A″", "area_percent_of_strongest": 1, "kinetic_energy_and_motion": "O 76%, Al 21%"}, {"frequency_cm-1": 682, "symmetry": "A′", "area_percent_of_strongest": 5, "kinetic_energy_and_motion": "O 84%"}, {"frequency_cm-1": 686, "symmetry": "A″", "area_percent_of_strongest": "<1", "kinetic_energy_and_motion": "O 85%"}, {"frequency_cm-1": 689, "symmetry": "A′", "area_percent_of_strongest": 15, "kinetic_energy_and_motion": "O 84%"}, {"frequency_cm-1": 691, "symmetry": "A″", "area_percent_of_strongest": 13, "kinetic_energy_and_motion": "O 82%, Al 15%"}, {"frequency_cm-1": 691, "symmetry": "A′", "area_percent_of_strongest": 7, "kinetic_energy_and_motion": "O 73%, Al 23%; stretches Al–O"}, {"frequency_cm-1": 692, "symmetry": "A′", "area_percent_of_strongest": 5, "kinetic_energy_and_motion": "O 73%, Al 22%; stretches Al–O"}, {"frequency_cm-1": 692, "symmetry": "A″", "area_percent_of_strongest": 1, "kinetic_energy_and_motion": "O 79%"}, {"frequency_cm-1": 699, "symmetry": "A′", "area_percent_of_strongest": 8, "kinetic_energy_and_motion": "O 73%, Al 21%; stretches Al–O"}, {"frequency_cm-1": 700, "symmetry": "A″", "area_percent_of_strongest": 7, "kinetic_energy_and_motion": "O 71%, Al 22%; stretches Al–O"}, {"frequency_cm-1": 711, "symmetry": "A′", "area_percent_of_strongest": 6, "kinetic_energy_and_motion": "O 67%, Al 32%; stretches Al–O"}, {"frequency_cm-1": 731, "symmetry": "A′", "area_percent_of_strongest": 5, "kinetic_energy_and_motion": "O 70%, Al 29%; stretches Al–O"}, {"frequency_cm-1": 745, "symmetry": "A′", "area_percent_of_strongest": 8, "kinetic_energy_and_motion": "O 93%; stretches Al–O"}, {"frequency_cm-1": 751, "symmetry": "A′", "area_percent_of_strongest": 3, "kinetic_energy_and_motion": "O 89%; stretches Al–O"}, {"frequency_cm-1": 754, "symmetry": "A″", "area_percent_of_strongest": 9, "kinetic_energy_and_motion": "O 72%, Al 28%; stretches Al–O"}, {"frequency_cm-1": 763, "symmetry": "A′", "area_percent_of_strongest": 14, "kinetic_energy_and_motion": "O 83%, Al 17%; stretches Al–O"}, {"frequency_cm-1": 776, "symmetry": "A′", "area_percent_of_strongest": 5, "kinetic_energy_and_motion": "O 89%; stretches Al–O"}, {"frequency_cm-1": 780, "symmetry": "A″", "area_percent_of_strongest": 8, "kinetic_energy_and_motion": "O 78%, Al 22%; stretches Al–O"}, {"frequency_cm-1": 780, "symmetry": "A′", "area_percent_of_strongest": 10, "kinetic_energy_and_motion": "O 78%, Al 22%; stretches Al–O"}, {"frequency_cm-1": 787, "symmetry": "A′", "area_percent_of_strongest": 21, "kinetic_energy_and_motion": "O 83%, Al 16%; stretches Al–O"}, {"frequency_cm-1": 792, "symmetry": "A′", "area_percent_of_strongest": 23, "kinetic_energy_and_motion": "O 91%"}, {"frequency_cm-1": 796, "symmetry": "A′", "area_percent_of_strongest": 8, "kinetic_energy_and_motion": "O 87%; stretches Al–O"}, {"frequency_cm-1": 805, "symmetry": "A′", "area_percent_of_strongest": 8, "kinetic_energy_and_motion": "O 86%; stretches Al–O"}, {"frequency_cm-1": 806, "symmetry": "A″", "area_percent_of_strongest": 9, "kinetic_energy_and_motion": "O 72%, Al 28%; stretches Al–O"}, {"frequency_cm-1": 808, "symmetry": "A′", "area_percent_of_strongest": 2, "kinetic_energy_and_motion": "O 89%"}, {"frequency_cm-1": 822, "symmetry": "A″", "area_percent_of_strongest": 11, "kinetic_energy_and_motion": "O 71%, Al 29%; stretches Al–O"}, {"frequency_cm-1": 822, "symmetry": "A′", "area_percent_of_strongest": 13, "kinetic_energy_and_motion": "O 71%, Al 29%; stretches Al–O"}, {"frequency_cm-1": 825, "symmetry": "A′", "area_percent_of_strongest": 4, "kinetic_energy_and_motion": "O 69%, Al 29%; stretches Al–O"}, {"frequency_cm-1": 843, "symmetry": "A′", "area_percent_of_strongest": 20, "kinetic_energy_and_motion": "O 81%, Al 16%; stretches Al–O"}, {"frequency_cm-1": 845, "symmetry": "A′", "area_percent_of_strongest": 12, "kinetic_energy_and_motion": "O 74%, Al 21%; stretches Al–O"}, {"frequency_cm-1": 877, "symmetry": "A′", "area_percent_of_strongest": 38, "kinetic_energy_and_motion": "O 71%, Al 28%; stretches Al–O"}, {"frequency_cm-1": 890, "symmetry": "A′", "area_percent_of_strongest": 16, "kinetic_energy_and_motion": "O 69%, Al 30%; stretches Al–O"}, {"frequency_cm-1": 899, "symmetry": "A′", "area_percent_of_strongest": 66, "kinetic_energy_and_motion": "O 69%, Al 30%; stretches Al–O"}, {"frequency_cm-1": 923, "symmetry": "A′", "area_percent_of_strongest": 8, "kinetic_energy_and_motion": "O 66%, Al 34%; stretches Al–O"}], "optical_modes_by_where_symmetry_allows_them": {"Raman and infrared": "119A′ + 82A″"}, "mean_electronic_permittivity": 2.95}, "structure": {"cell": {"a": 9.772, "b": 5.668, "c": 23.122, "beta": 98.43}, "sites": [["Mg", "2a", 0.0014, 0, 0], ["Mg", "2a", 0.0565, 0, 0.1552], ["Mg", "2a", 0.4064, 0, 0.2056], ["Mg", "2a", 0.6505, 0, 0.9487], ["Al", "2a", 0.1205, 0, 0.8731], ["Al", "2a", 0.1471, 0, 0.3892], ["Al", "2a", 0.1929, 0, 0.6063], ["Al", "2a", 0.2476, 0, 0.7504], ["Al", "2a", 0.3262, 0, 0.9753], ["Al", "2a", 0.4649, 0, 0.3614], ["Al", "2a", 0.5103, 0, 0.578], ["Al", "2a", 0.5286, 0, 0.0781], ["Al", "2a", 0.6003, 0, 0.8072], ["Al", "2a", 0.7314, 0, 0.1799], ["Al", "2a", 0.7262, 0, 0.6832], ["Al", "2a", 0.8044, 0, 0.4115], ["Al", "2a", 0.8566, 0, 0.5557], ["Al", "2a", 0.9334, 0, 0.2834], ["Al", "4b", 0.0799, 0.2503, 0.484], ["Al", "4b", 0.1841, 0.2521, 0.283], ["Al", "4b", 0.2792, 0.2495, 0.0781], ["Al", "4b", 0.3751, 0.2547, 0.8732], ["Al", "4b", 0.4724, 0.2554, 0.6842], ["O", "2a", 0.0705, 0, 0.7211], ["O", "2a", 0.088, 0, 0.2428], ["O", "2a", 0.1643, 0, 0.5293], ["O", "2a", 0.196, 0, 0.0321], ["O", "2a", 0.2768, 0, 0.3326], ["O", "2a", 0.2748, 0, 0.8282], ["O", "2a", 0.3776, 0, 0.1225], ["O", "2a", 0.3814, 0, 0.6306], ["O", "2a", 0.4546, 0, 0.924], ["O", "2a", 0.494, 0, 0.4364], ["O", "2a", 0.5704, 0, 0.7256], ["O", "2a", 0.6024, 0, 0.2367], ["O", "2a", 0.6694, 0, 0.5311], ["O", "2a", 0.6815, 0, 0.0366], ["O", "2a", 0.7765, 0, 0.8329], ["O", "2a", 0.7836, 0, 0.3305], ["O", "2a", 0.8623, 0, 0.1289], ["O", "2a", 0.8739, 0, 0.6348], ["O", "2a", 0.972, 0, 0.9168], ["O", "2a", 0.9913, 0, 0.4322], ["O", "4b", 0.026, 0.2492, 0.8327], ["O", "4b", 0.0377, 0.2356, 0.3307], ["O", "4b", 0.1152, 0.2722, 0.6317], ["O", "4b", 0.1391, 0.2776, 0.1289], ["O", "4b", 0.2163, 0.2502, 0.4307], ["O", "4b", 0.2349, 0.219, 0.9241], ["O", "4b", 0.3254, 0.2776, 0.2368], ["O", "4b", 0.3197, 0.2502, 0.7209], ["O", "4b", 0.4214, 0.2247, 0.032], ["O", "4b", 0.4408, 0.2498, 0.5326]], "relaxed_in": "r²SCAN", "starting_structure": "a calculated one from the Materials Project"}, "ground_state": {"method": "r²SCAN", "program": "dft", "energy_above_hull_meV_per_atom": 38, "magnetic_order": "none"}, "notes_on_the_results": {"notes": ["The line at 401 cm⁻¹ is 71% as strong as the strongest, so the calculation's error could make them change places.", "In the vibration at 363 cm⁻¹, with the largest move of an atom taken as 0.1 Å, the first-order changes of length include −0.03 to +0.04 Å for Al–O (1.72 to 2.02 Å long, and changing most at 1.87) and −0.04 to +0.02 Å for Mg–O (1.90 to 2.01 Å long, and changing most at 1.90).", "For the three strongest lines, the sites with at least 15% of the kinetic energy are: Al9 (26%) and Al4 (21%) in the A′ line at 363 cm⁻¹; none in the A′ line at 401 cm⁻¹; O10 (19%) in the A′ line at 899 cm⁻¹. An element's sites are numbered in the structure's order.", "The structure was relaxed with older ones. The vibrations, the Born charges and the permittivity have the older ones too.", "The remaining notes are on the crystal's structure and ground state.", "Learned potentials relaxed some other structures of this formula and put them higher, and DFT didn't calculate them, so one may still be lower."]}, "run_times": {"this_property": ["r²SCAN DFPT Γ-point phonons, permittivity and Born charges with their ground state (68 atoms, 16 k-points, further k-points of its own for the field's response): 18 min on 16 vCPUs (Intel Xeon).", "r²SCAN DFPT Raman tensors and χ⁽²⁾ with their ground state (68 atoms, 9 k-points, further k-points of its own for the field's response): 10 min on 16 vCPUs (Intel Xeon).", "Together these used 7.4 vCPU-hours."]}}